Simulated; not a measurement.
{"fragment": "Ti(cyclo[CCHCHCHCH])", "formula": "TiC5H4", "face": "γ-TiAl(110)", "about": "Part of a network of reactions for the thermal atomic layer deposition of TiAl on itself. The slab was cut from the crystal at rev-vdW-DF2's lattice (a = 2.808, c = 4.064 Å), and is 8.4 Å thick, with its lowest 57% of atoms held and Al outermost. Its indices are those of the usual four-atom cell, whose a is √2 times that one. In rev-vdW-DF2 it had the lowest surface energy, by only 1 to 3%, of 8 endings of 5 low-index faces that aren't polar, each in its smallest cell, at chemical potentials midway between those of the film's equilibria with its two neighbouring solids. In rev-vdW-DF2's tests of this slab with Cl, CO and an adatom, a finer k-mesh than the energies' moved an energy of adsorption by up to 0.02 eV (1.3%), a wider cell (where the site was the same) by 0.02 eV (1.4%), and more held layers by 0.09 eV (6.0%), where the percentages are of those energies' mean size. The film is taken to be this form of the crystal, though it may grow in another, or be amorphous. The clean slab has no moment in rev-vdW-DF2, but r²SCAN+rVV10 has a magnetic state that is 5 meV an atom lower, which isn't used.", "method": "Plane-wave PAW DFT. rev-vdW-DF2 made the structures and vibrations, from starts that learned potentials proposed, and r²SCAN+rVV10, optB88-vdW and RPBE are single points on those structures. optB88-vdW is close kin to rev-vdW-DF2, so their agreement shows little, and RPBE has no dispersion, so it binds large fragments too weakly. A star marks what is adsorbed. Each fragment is alone in its cell on a clean face, where a film that grows is crowded and rough. Energies are electronic, with no zero-point energy unless they say so. The slab is Al48Ti36, with its lowest 48 atoms held, in a cell of 1.37 nm² by 25 Å, with a dipole correction. Its k-mesh is 2×2 shifted for structures and 3×3 for energies, which are extrapolated from a Gaussian smearing of 0.2 eV. Each energy had a search for lower electronic states. rev-vdW-DF2's also tested for a magnet, and the other methods have spin only where it found one. Free molecules and solids were relaxed in rev-vdW-DF2 too, in cells and meshes of their own, and each method has one cutoff for them and the slab. Atoms count as bonded within 1.22 times the sum of their covalent radii plus 0.1 Å, and hollows of different stacking aren't told apart. Wavenumbers are with the slab held still, so by the reduced mass the stretch of a bond to one of its atoms is too low, by up to about half where that atom is much the lighter.", "search": "The learned potential PET-MAD relaxed 112 starts, which were made by docking it at random sites. It then tried 96 changes to the lowest. Another learned potential relaxed 144 more starts. DFT relaxed 2 of the proposed structures.", "known_errors": ["Against 9 binding energies of H, O and small molecules on Ru, Rh and Ir, derived from measurements, the mean absolute error was 0.33 eV (29% of the mean size) in rev-vdW-DF2, 0.49 (43%) in r²SCAN+rVV10, 0.33 (29%) in optB88-vdW and 0.29 (25%) in RPBE. In rev-vdW-DF2, all of them were too strong. RPBE's error is mostly that of NH₃ and two alkanes, which it binds too weakly or not at all. In rev-vdW-DF2, 7 differences between them of over 0.2 eV (0.61 on average) were 25% off, and 100% had the right sign. So rev-vdW-DF2 missed our pass mark (0.2 eV and 25%, with differences under 50% off and 85% right in sign). Trends between faces are barely tested. No measured case had a halogen, a precursor or a large ligand, or was on Mo or a compound.", "In all 26 whole reactions that were checked against tabulated enthalpies (of metal halides, carbonyls and RuO₄), all four methods put the way from the gaseous precursor to the film too far uphill, by a mean 1.6 to 1.9 eV a molecule (47% to 57% of the mean size). Their spread doesn't show this error, and how it's shared among the steps is unknown.", "A random 75 early fragments were searched again, about three times as hard and from another seed. In rev-vdW-DF2 that found a state over 0.1 eV lower (3% of a mean formation energy) in 6 of them, by at most 0.8 eV. The larger ones among them had had about 50 to 65 starts on PET-MAD, where later ones have 112."], "first_starts_that_became_something_else_on_PET-MAD": {"TiH(cyclo[CCCHCHCH])*": 10, "TiH(cyclo[CCHCCHCH])*": 4, "Ti(cyclo[CCCHCHCH])* + H*": 1}, "formation_energy_eV": {"reaction": "Ti(solid) + 5 CH4(g) → Ti(cyclo[CCHCHCHCH])* + 8 H2(g)", "rev-vdW-DF2": 4.63, "r²SCAN+rVV10": 5.26, "optB88-vdW": 4.58, "RPBE": 5.77, "range": "1.19 eV, 24% of their mean size (0.68 eV without RPBE)", "signs": "agree"}, "in_rev-vdW-DF2": {"bonded": "Ti to 4 Al and 1 Ti; C to 1 Al", "bonds_to_the_slab_Å": {"Ti1–Ti(s)": [2.62], "Ti1–Al(s)": [2.75, 2.78, 2.8, 2.89], "C2–Al(s)": [1.99]}, "own_bonds_Å": {"Ti1–C2": 2.26, "Ti1–C3": 2.3, "C2–C3": 1.45, "Ti1–C5": 2.38, "C3–C5": 1.42, "Ti1–C7": 2.4, "C5–C7": 1.42, "Ti1–C9": 2.33, "C2–C9": 1.44, "C7–C9": 1.42}, "bader_charge_e": -0.29, "bader_charges_e": {"Ti1": 1.0, "C2": -0.76, "C3": -0.21, "C5": -0.16, "C7": -0.15, "C9": -0.16}, "work_function_eV": {"clean": 4.29, "with_it": 4.19}, "d_band_centre_of_the_bonded_atoms_when_clean_eV": 1.13, "largest_move_of_a_slab_atom_Å": 0.34, "poses_and_their_eV_above_it_on_the_structures_mesh": [["Ti to 4 Al and 1 Ti; C to 1 Al", 0.0], ["Ti to 4 Al and 2 Ti; C to 2 Al; C to 1 Al", 0.42]], "structure_Å": "Ti1 0.00 0.00 1.22; C2 -1.65 -1.24 2.16; C3 -1.74 0.09 2.73; H4 -2.60 0.76 2.64; C5 -0.58 0.36 3.51; H6 -0.35 1.28 4.04; C7 0.24 -0.80 3.47; H8 1.20 -0.92 3.97; C9 -0.42 -1.77 2.67; H10 -0.02 -2.76 2.43; Ti(s) -0.17 -0.15 -1.39; Al(s) 2.13 1.25 0.01; Al(s) -2.13 1.31 0.01; Al(s) -2.22 -1.58 0.29; Al(s) 2.07 -1.49 0.06"}, "run_times": ["a search for a fragment's poses with the learned potential PET-MAD (94 atoms): 827 s on 16 vCPUs (AMD EPYC).", "relaxations with a learned potential, and not DFT (94 atoms): 24 s on one shared H100.", "rev-vdW-DF2 relaxation of a slab, 3 runs (84 to 94 atoms): 24 to 415 s each on 16 vCPUs (AMD EPYC).", "rev-vdW-DF2 single point on a slab, with a search for lower electronic states, 3 runs (84 to 94 atoms): 22 to 632 s each on 16 vCPUs (AMD EPYC).", "r²SCAN+rVV10 single point on a slab, with a search for lower electronic states, 2 runs (84 to 94 atoms): 85 to 164 s each on 16 vCPUs (AMD EPYC).", "optB88-vdW single point on a slab, with a search for lower electronic states, 2 runs (84 to 94 atoms): 35 to 93 s each on 16 vCPUs (AMD EPYC, Intel Xeon).", "RPBE single point on a slab, with a search for lower electronic states, 2 runs (84 to 94 atoms): 26 to 72 s each on 16 vCPUs (AMD EPYC, Intel Xeon).", "rev-vdW-DF2 force constants of an adsorbate by finite differences in the DFT code, 2 runs (94 atoms): 361 to 395 s each on 16 vCPUs (AMD EPYC)."]}